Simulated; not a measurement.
{"formula": "NiIr2Pd", "space_group": "R-3m", "property": "electric field gradients and quadrupole couplings", "method": {"name": "r²SCAN", "program": "our DFT code", "known_error": "These runs use our DFT code's usual PAW data, as the ground state did."}, "notes": ["The gradients are for atoms at rest. Vzz is the tensor's principal value of largest size. A coupling is the size of eQVzz/h, for the isotope's tabulated quadrupole moment Q (Stone, IAEA, INDC(NDS)-0833, 2021).", "Spin–orbit coupling is left out, which can move the gradients at and beside Ir. In our tests it moved some heavy elements' by next to nothing, and Bi's in Bi₂Se₃ by over half.", "The gradients are those of the magnetic state, whose order, uneven filling of the orbitals or slight distortion can give a site a gradient or an asymmetry that the structure's symmetry forbids. Where it makes a site's atoms differ, the largest is given. An NQR line leaves out the hyperfine field of that order, which would split it.", "The remaining notes are on the crystal's structure and ground state.", "r²SCAN can give a metal moments that are too large, or that the real one lacks, and can choose the wrong order."], "caution": "Some of these results are doubtful; see the notes after them.", "structure": {"cell": {"a": 2.697, "c": 25.849}, "sites": [["Ni", "3a", 0, 0, 0], ["Ir", "6c", 0, 0, 0.2554], ["Pd", "3b", 0, 0, 0.5]], "relaxed_in": "r²SCAN", "starting_structure": "a calculated one from the Alexandria database"}, "values": {"sites": {"Ni": {"Vzz_1e21_V_per_m2": 0.2, "asymmetry": 0.0, "isotope": "61Ni", "quadrupole_coupling_size_MHz": 0.772, "highest_NQR_line_MHz": 0.386}, "Ir": {"Vzz_1e21_V_per_m2": 5.42, "asymmetry": 0.0, "Vzz_axis": "along c", "isotope": "191Ir", "quadrupole_coupling_size_MHz": 107, "highest_NQR_line_MHz": 53.5}, "Pd": {"Vzz_1e21_V_per_m2": 2.23, "asymmetry": 0.0, "isotope": "105Pd", "quadrupole_coupling_size_MHz": 35.5, "highest_NQR_line_MHz": 10.7}}}, "ground_state": {"method": "r²SCAN", "program": "our DFT code", "energy_above_hull_meV_per_atom": 80, "magnetic_order": "ferromagnetic"}, "notes_on_the_results": {"notes": ["By Löwdin's projections in our DFT code, Ir's d orbitals hold 7.93 electrons, and dxy + dx²−y² − (dxz + dyz)/2 − dz² is −0.14, with z along the axis of Vzz. These counts move charge from anions to cations, so they compare only between sites with like neighbours, and to about 0.03 electron. A positive imbalance makes Vzz more positive, but uneven p orbitals, which aren't counted, often outweigh it.", "The gradient at Pd is what is left of large parts that cancel. In our repeats of gradients over 0.3 × 10²¹ V/m² that passed our other checks, our DFT code's and VASP's sizes differed by over a quarter at 3 of 36 sites of Pd.", "The gradient at Ir is less sure than the known error says.", "The gradient at Ni is less sure than the known error says. In our repeats of gradients over 0.3 × 10²¹ V/m² that passed our other checks, our DFT code's and VASP's sizes differed by over a quarter at 17 of 48 sites of Ni, against 4% of the sites of most other elements.", "At Ni and Pd, a coarser mesh of k-points may change the gradient by up to a quarter, or by 0.04 × 10²¹ V/m² where it is small."]}, "run_times": {"this_property": ["Our DFT code, r²SCAN single point with electric field gradients (4 atoms, 21,296 k-points, spin-polarised): 73 s on 16 vCPUs (Intel Xeon).", "Our DFT code, r²SCAN single point with electric field gradients on a coarser k-mesh as a check (4 atoms, 8,192 k-points, spin-polarised): 72 s on 16 vCPUs (Intel Xeon).", "Our DFT code, r²SCAN single point (4 atoms, 6,272 k-points, spin-polarised): 27 s on 16 vCPUs (AMD EPYC).", "Together these used 46 vCPU-minutes."]}}